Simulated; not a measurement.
{"formula": "NiFe2I6Br2", "space_group": "P-3", "property": "orbital make-up of the electronic states", "method": {"name": "r²SCAN+U+rVV10 (U = 2.4 eV on Ni and 2.5 eV on Fe), with Löwdin's projections of the states", "program": "our DFT code", "known_error": "In our tests on eleven compounds of Cr to Ni, VASP's U, which acts on other orbitals than our DFT code's, gave the d states 1 to 9 points more of the valence edge, in one made the lowest empty state another band's, and moved the d states' centre up by up to 0.4 eV and the anion's p down by up to 0.6 in the five where those were compared, while another choice of orbitals often changes a share by 10 to 60% of itself."}, "notes": ["Our DFT code projects the states on free atoms' orbitals, made orthogonal by Löwdin's method, and our own script averages over energy, so counts and shares are approximate.", "A shell's centre is the mean energy of the middle 80% of its filled states, over all its element's atoms, and its marks are the means around their 10% and 90% points. Its count includes its share of the bonds, so a formally empty shell has one too.", "Energies are from the valence-band top, and states are counted down to −12 eV, or −17 for I 5p and Br 4p. A shell may have gaps between its marks, so its centre is a mean and needn't be a level. Weight in a distant band can pull a mark far out, and the centre too.", "The U lowers the filled states of the shell that it acts on and raises the empty ones, so these figures depend on its size.", "The shares of the highest filled and the lowest empty state are means over any states that are degenerate with them. Those within 0.3 eV can differ, since a flatter band nearby can outweigh that state.", "The rest of the states lies in shells that aren't named, such as most elements' outer s, or in no orbital, as between the atoms. Most metals' empty p shells aren't projected on, so their neighbours' counts and shares take in part of that weight.", "These states are calculated without spin–orbit coupling, which would split Br 4p and I 5p.", "The remaining notes are on the crystal's structure and ground state.", "In our tests on five chlorides and bromides, the gap in r²SCAN with a U was up to 1.5 eV too narrow.", "With spin–orbit coupling a gap in r²SCAN+U+rVV10 is usually too narrow, so it needn't be nearer the real one than the gap without.", "r²SCAN+U+rVV10 can choose the wrong magnetic order, or give one to a crystal that really has none."], "caution": "The crystal's structure or ground state is in some doubt; see the notes after the results.", "values": {"filled_shells": {"Ni 3d": {"electrons_per_atom": 8.5, "centre_eV": -3.88, "lower_mark_eV": -5.4, "upper_mark_eV": -2.0}, "Fe 3d": {"electrons_per_atom": 6.0, "centre_eV": -5.66, "lower_mark_eV": -6.4, "upper_mark_eV": -1.5}, "I 5p": {"electrons_per_atom": 5.4, "centre_eV": -1.83, "lower_mark_eV": -4.0, "upper_mark_eV": -0.4}, "Br 4p": {"electrons_per_atom": 5.4, "centre_eV": -1.73, "lower_mark_eV": -3.4, "upper_mark_eV": -0.7}}, "shares_within_0.3_eV_of_the_valence_band_top_percent": {"I 5p": 87, "Br 4p": 9, "Fe 3d": 2, "Ni 3d": 1, "the rest": 1}, "shares_within_0.3_eV_of_the_conduction_band_bottom_percent": {"Fe 3d": 71, "I 5p": 19, "Br 4p": 5, "the rest": 5}, "shares_of_the_highest_filled_state_percent": {"I 5p": 94, "Fe 3d": 3, "Br 4p": 2, "the rest": 1}, "shares_of_the_lowest_empty_state_percent": {"Fe 3d": 71, "I 5p": 17, "Br 4p": 4, "the rest": 8}, "other_spins_edge_below_the_valence_band_top_eV": 0.24, "other_spins_edge_above_the_conduction_band_bottom_eV": 0.48, "top_and_bottom_have_opposite_spins": true}, "structure": {"cell": {"a": 7.03, "c": 9.559}, "sites": [["Ni", "1a", 0, 0, 0], ["Fe", "2d", "1/3", "2/3", 0.2554], ["I", "6g", -0.0113, 0.3114, 0.1713], ["Br", "2d", "1/3", "2/3", 0.4948]], "relaxed_in": "r²SCAN+U+rVV10 (U = 2.4 eV on Ni and 2.5 eV on Fe)", "starting_structure": "a calculated one from the Alexandria database"}, "ground_state": {"method": "r²SCAN+U+rVV10", "program": "our DFT code", "energy_above_hull_meV_per_atom": 151, "magnetic_order": "ferrimagnetic", "kind_of_order_is_decided_in_this_method": false}, "notes_on_the_results": {"notes": ["The remaining notes are on the crystal's structure and ground state.", "The magnetic order is undecided, since the lowest states are too close to rank with confidence."]}, "run_times": {"this_property": ["Our DFT code, r²SCAN+U+rVV10 single point with density of states (11 atoms, 48 k-points, 486-point k-mesh for the density of states, spin-polarised): 31 s on 16 vCPUs (AMD EPYC)."]}}